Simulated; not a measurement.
{"formula": "Ag2PO4", "space_group": "I4/mmm", "property": "relaxed structure and formation energy", "method": {"name": "r²SCAN", "program": "dft", "known_error": "On oxides and halides in our tests, it missed measured formation enthalpies by 0.07 eV per atom and volumes by 1% on average. Its competing phases and elements may have used any of our builds. Put on one zero, their energies agreed within 0.13 meV per atom in nine of ten, but about one magnetic run in fifty ended in another state."}, "notes": ["A learned potential took the relaxation's first steps, and DFT finished it. No distortion of lower symmetry was looked for, except any that an order of spins or orbitals brings, so the crystal may be unstable against one.", "The hull is built from a list of measured and predicted phases of these elements, in the same method. Most of those were relaxed by a learned potential and then loosely by DFT, which in a few left the potential's cell as it was.", "In our tests the cohesive energies of 22 transition metals missed by 0.4 eV per atom on average, and a compound carries its elements' errors in proportion.", "The states at the Fermi level are averaged over about 0.1 eV.", "The formation energy is relative to fcc Ag, black P (measured enthalpies usually start from red P or else from white P, which lies higher) and O₂ molecules.", "Without a U, r²SCAN can turn an insulating oxide or halide with moments into a metal.", "r²SCAN can give a metal moments that are too large, or that the real one lacks, and can choose the wrong order."], "caution": "Some of these results are doubtful; see the notes after them.", "structure": {"cell": {"a": 7.297, "c": 8.998}, "sites": [["Ag", "8h", 0.2112, 0.2112, 0], ["P", "4d", 0, 0.5, 0.25], ["O", "16n", 0, 0.323, 0.1566]], "relaxed_in": "r²SCAN", "before_relaxation": {"source": "a calculated one from the Alexandria database", "space_group": "I4/mmm", "cell": {"a": 7.425, "c": 9.084}, "sites": [["Ag", "8h", 0.2109, 0.2109, 0], ["P", "4d", 0, 0.5, 0.25], ["O", "16n", 0, 0.3239, 0.1571]]}}, "values": {"formation_energy_eV_per_atom": -1.221, "energy_above_hull_meV_per_atom": 114, "cohesive_energy_eV_per_atom": 4.15, "band_gap_eV": 0.0, "states_at_fermi_level_per_eV_per_atom": 0.38, "unenhanced_sommerfeld_coefficient_mJ_per_K2_per_mol_of_atoms": 0.88, "density_g_per_cm3": 4.31, "volume_Å3_per_atom": 17.11, "magnetic_order": "ferromagnetic", "kind_of_order_is_decided_in_this_method": false, "net_moment_μB_per_formula_unit": 0.68, "dimensions_of_bonding": 3, "is_polar": false, "nearest_neighbours_Å": {"P–O": 1.54, "Ag–O": 2.24}, "neighbours": {"Ag": "4 O at 2.24 Å and 2 Ag at 3.08 Å [AgO₄, all to one side, with angles of 78, 96 and 154°]", "P": "4 O at 1.54 Å", "O": "1 P at 1.54 Å and 2 Ag at 2.24 Å"}, "lowest_mixture_of_other_formulas": [{"formula": "Ag3P2O7", "space_group": "C2/c", "share_of_atoms": 0.571, "formation_energy_eV_per_atom": -1.503, "structure_is_from": "OQMD"}, {"formula": "Ag3PO4", "space_group": "C2/c", "share_of_atoms": 0.381, "formation_energy_eV_per_atom": -1.234, "structure_is_by_analogy": true}, {"formula": "O2", "space_group": "C2/m", "share_of_atoms": 0.048, "formation_energy_eV_per_atom": -0.028, "structure_is_from": "the Materials Project"}], "energy_above_that_mixture_meV_per_atom": 109}, "notes_on_the_results": {"notes": ["Through its 4 O, Ag shares edges with 2 Ag, and corners with 4 P. Through its 4 O, P shares corners with 8 Ag.", "The crystal lies 114 meV per atom above another structure of this formula, one built by analogy with a form of Ag₂SO₄, in space group Fddd. That structure has a formation energy of −1.335 eV per atom and 12.8 Å³ per atom, and is listed with 14 atoms in its primitive cell. On its own mesh of k-points, that structure's gap is zero in r²SCAN (a full calculation may find another magnetic order, and a gap that differs by about 1 eV).", "The Ag₃PO₄ in the mixture lies 12 meV per atom below a measured form, which is in space group P-43n (COD 1007043).", "The magnetic order is undecided, since the lowest states are too close to rank with confidence."]}, "run_times": {"relaxation_and_ground_state": ["The learned potential PET-MAD, first guess at the structure, which DFT may not use (14 atoms): 12 s on 4 vCPUs (AMD EPYC).", "r²SCAN single point, 10 runs: from 7 s (14 atoms, 72 k-points, light settings) to 37 s (14 atoms, 72 k-points, spin-polarised, light settings) on 4 vCPUs (AMD EPYC), summing to 3.4 min.", "r²SCAN single point, 8 runs (spin-polarised): from 11 s (28 atoms, 36 k-points, light settings) to 55 s (14 atoms, 384 k-points) on 16 vCPUs (AMD EPYC), summing to 3.3 min.", "r²SCAN relaxation (14 atoms, 192 k-points, 6 steps): 11 s on 16 vCPUs (AMD EPYC).", "r²SCAN single point with band energies (14 atoms, 384 k-points, bands at 106 k-points, spin-polarised): 17 s on 16 vCPUs (AMD EPYC).", "Together these used 75 vCPU-minutes."]}}